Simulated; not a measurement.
{"material": "amorphous Si₀.₉Lu₀.₁O₁.₉₅ on GaN", "family": "amorphous insulators on GaN and silicon carbide", "design": {"channel": "GaN", "host": "Si", "guest": "Lu", "share": 0.1, "nitrogen": 0}, "what": "one periodic stack of amorphous Si₀.₉Lu₀.₁O₁.₉₅ and GaN(0001), with two interfaces", "formula": "Ga120Lu4H18N120O87Si36", "method": "Quenched from the melt with the learned potential PET-MAD, and partly relaxed in r²SCAN with the channel's inner planes held. The barriers use this stack's line-up, HSE06 edges for the channel, and dielectric-dependent PBE0 edges for the vibrating glass. The channel is two mirrored halves, whose backs are capped with hydrogen and face each other across a gap.", "check_against_measurements": {"summary": "Barriers for holes were compared with 18 photoemission values from three groups, mostly of simple oxides on GaN. A change of insulator within one group's values was 0.63 eV off, against 1.03 eV for predicting no change, but among the metal oxides alone it was hardly better than predicting no change. Barriers for electrons failed the same check (1.6 eV off, no better than no change), and oxynitrides, the interface's own dipole and the other properties are unchecked.", "properties": {"barrier for holes": {"bar": "missed, with an error in a change of 0.63 eV, where 0.5 was allowed and predicting no change gives 1.03", "least_change_taken_as_resolved": "0.65 eV"}}, "failed": {"barrier for electrons": "an error in a change of 1.63 eV, against a bar of 0.50 and 1.60 for predicting no change"}}, "known_limit": "Against 12 measured cases on GaN and SiC, ten of this method's conduction edges were within about 0.8 eV, as often high as low. MgO's was about 3 eV too low, and that of an oxide of Al and Ti 1.5 eV too high. So a change in the barrier for electrons between insulators was no better than predicting none.", "caveats": ["By our own rule, a cell is partly crystallised if its cations' strongest Bragg peak is over half a perfect crystal's. Glassy ones have 0.15 to 0.4 of it, and some lie between.", "The hybrid's gaps of these glasses can miss those of real films by about 2 eV either way. Silica's is 9.9 eV against a measured 8.9 (Afanas'ev and Stesmans, 2000), and MgO's barriers on GaN are 2.3 eV for holes and 0.1 for electrons, against a measured 1.2 and 2.8 (Supardan and colleagues, 2019)."], "against_photoemission": "This very pair wasn't compared. In the check's SiO₂ on GaN, the barrier for holes is within 0.1 eV of the median of 2 series of measurements (whose values span 1.2 eV). This design may miss by another amount.", "quench_ps": 13.8, "partly_crystallised": false, "strongest_bragg_peak_of_the_cations": 0.189, "barriers_ev": {"electrons": 4.283, "holes": 1.471}, "r2scan_gap_at_one_k_point_ev": 1.445, "largest_force_left_ev_angstrom": 0.116, "structure_from_learned_potential": {"lattice_angstrom": [[9.567, 5.524, 0.0], [-9.567, 5.524, 0.0], [0.0, 0.0, 47.255]], "sites_fractional": [["Ga", 0.0055, 0.5039, 0.5917], ["Ga", 0.16, 0.8321, 0.5952], ["Ga", 0.0004, 0.0085, 0.5945], ["Ga", 0.1768, 0.3321, 0.5951], ["Ga", 0.3362, 0.6668, 0.5934], ["Ga", 0.335, 0.1731, 0.5936], ["Ga", 0.5033, 0.4954, 0.5914], ["Ga", 0.6616, 0.828, 0.5933], ["Ga", 0.4979, 0.9966, 0.5931], ["Ga", 0.6775, 0.3362, 0.5932], ["Ga", 0.8349, 0.6707, 0.5922], ["Ga", 0.8366, 0.1691, 0.5926], ["N", 0.1725, 0.6742, 0.5796], ["N", 0.3293, 0.0007, 0.582], ["N", 0.1653, 0.1659, 0.5789], ["N", 0.3369, 0.4974, 0.58], ["N", 0.4993, 0.8314, 0.5794], ["N", 0.5093, 0.3321, 0.5794], ["N", 0.6675, 0.6644, 0.579], ["N", 0.8287, 0.9981, 0.5811], ["N", 0.6683, 0.1651, 0.5803], ["N", 0.8403, 0.508, 0.5793], ["N", 0.9975, 0.8401, 0.5805], ["N", 0.0062, 0.3333, 0.5803], ["Ga", 0.168, 0.6686, 0.5387], ["Ga", 0.3321, 0.9999, 0.5396], ["Ga", 0.1663, 0.1668, 0.5384], ["Ga", 0.333, 0.4991, 0.5387], ["Ga", 0.4997, 0.8327, 0.5386], ["Ga", 0.5012, 0.3327, 0.5384], ["Ga", 0.667, 0.6665, 0.5381], ["Ga", 0.8329, 0.9994, 0.5391], ["Ga", 0.6668, 0.1663, 0.5388], ["Ga", 0.8341, 0.5012, 0.5383], ["Ga", 0.0001, 0.8348, 0.539], ["Ga", 0.0015, 0.3332, 0.5389], ["N", 0.0, 0.5, 0.5252], ["N", 0.1667, 0.8333, 0.5252], ["N", 0.0, 0.0, 0.5252], ["N", 0.1667, 0.3333, 0.5252], ["N", 0.3333, 0.6667, 0.5252], ["N", 0.3333, 0.1667, 0.5252], ["N", 0.5, 0.5, 0.5252], ["N", 0.6667, 0.8333, 0.5252], ["N", 0.5, 0.0, 0.5252], ["N", 0.6667, 0.3333, 0.5252], ["N", 0.8333, 0.6667, 0.5252], ["N", 0.8333, 0.1667, 0.5252], ["Ga", 0.0, 0.5, 0.4838], ["Ga", 0.1667, 0.8333, 0.4838], ["Ga", 0.0, 0.0, 0.4838], ["Ga", 0.1667, 0.3333, 0.4838], ["Ga", 0.3333, 0.6667, 0.4838], ["Ga", 0.3333, 0.1667, 0.4838], ["Ga", 0.5, 0.5, 0.4838], ["Ga", 0.6667, 0.8333, 0.4838], ["Ga", 0.5, 0.0, 0.4838], ["Ga", 0.6667, 0.3333, 0.4838], ["Ga", 0.8333, 0.6667, 0.4838], ["Ga", 0.8333, 0.1667, 0.4838], ["N", 0.1667, 0.6667, 0.4703], ["N", 0.3333, 1.0, 0.4703], ["N", 0.1667, 0.1667, 0.4703], ["N", 0.3333, 0.5, 0.4703], ["N", 0.5, 0.8333, 0.4703], ["N", 0.5, 0.3333, 0.4703], ["N", 0.6667, 0.6667, 0.4703], ["N", 0.8333, 1.0, 0.4703], ["N", 0.6667, 0.1667, 0.4703], ["N", 0.8333, 0.5, 0.4703], ["N", 0.0, 0.8333, 0.4703], ["N", 1.0, 0.3333, 0.4703], ["Ga", 0.1667, 0.6667, 0.4289], ["Ga", 0.3333, 1.0, 0.4289], ["Ga", 0.1667, 0.1667, 0.4289], ["Ga", 0.3333, 0.5, 0.4289], ["Ga", 0.5, 0.8333, 0.4289], ["Ga", 0.5, 0.3333, 0.4289], ["Ga", 0.6667, 0.6667, 0.4289], ["Ga", 0.8333, 1.0, 0.4289], ["Ga", 0.6667, 0.1667, 0.4289], ["Ga", 0.8333, 0.5, 0.4289], ["Ga", 0.0, 0.8333, 0.4289], ["Ga", 1.0, 0.3333, 0.4289], ["N", 0.0, 0.5, 0.4153], ["N", 0.1667, 0.8333, 0.4153], ["N", 0.0, 0.0, 0.4153], ["N", 0.1667, 0.3333, 0.4153], ["N", 0.3333, 0.6667, 0.4153], ["N", 0.3333, 0.1667, 0.4153], ["N", 0.5, 0.5, 0.4153], ["N", 0.6667, 0.8333, 0.4153], ["N", 0.5, 0.0, 0.4153], ["N", 0.6667, 0.3333, 0.4153], ["N", 0.8333, 0.6667, 0.4153], ["N", 0.8333, 0.1667, 0.4153], ["Ga", 0.0, 0.5, 0.3739], ["Ga", 0.1667, 0.8333, 0.3739], ["Ga", 0.0, 0.0, 0.3739], ["Ga", 0.1667, 0.3333, 0.3739], ["Ga", 0.3333, 0.6667, 0.3739], ["Ga", 0.3333, 0.1667, 0.3739], ["Ga", 0.5, 0.5, 0.3739], ["Ga", 0.6667, 0.8333, 0.3739], ["Ga", 0.5, 0.0, 0.3739], ["Ga", 0.6667, 0.3333, 0.3739], ["Ga", 0.8333, 0.6667, 0.3739], ["Ga", 0.8333, 0.1667, 0.3739], ["N", 0.1667, 0.6667, 0.3604], ["N", 0.3333, 1.0, 0.3604], ["N", 0.1667, 0.1667, 0.3604], ["N", 0.3333, 0.5, 0.3604], ["N", 0.5, 0.8333, 0.3604], ["N", 0.5, 0.3333, 0.3604], ["N", 0.6667, 0.6667, 0.3604], ["N", 0.8333, 1.0, 0.3604], ["N", 0.6667, 0.1667, 0.3604], ["N", 0.8333, 0.5, 0.3604], ["N", 0.0, 0.8333, 0.3604], ["N", 1.0, 0.3333, 0.3604], ["H", 0.3333, 1.0, 0.3388], ["H", 0.1667, 0.1667, 0.3388], ["H", 0.3333, 0.5, 0.3388], ["H", 0.5, 0.8333, 0.3388], ["H", 0.6667, 0.6667, 0.3388], ["H", 0.6667, 0.1667, 0.3388], ["H", 0.8333, 0.5, 0.3388], ["H", 0.0, 0.8333, 0.3388], ["H", 1.0, 0.3333, 0.3388], ["Ga", 0.9978, 0.5046, 0.0009], ["Ga", 0.1692, 0.8359, 0.0019], ["Ga", 0.996, 0.9996, 0.0053], ["Ga", 0.1634, 0.3446, 0.9992], ["Ga", 0.3337, 0.6703, 0.9998], ["Ga", 0.3345, 0.162, 0.0006], ["Ga", 0.5059, 0.5094, 0.0026], ["Ga", 0.6699, 0.8391, 0.0007], ["Ga", 0.5103, 0.9965, 0.9994], ["Ga", 0.6608, 0.3334, 0.9978], ["Ga", 0.8321, 0.6665, 0.0012], ["Ga", 0.836, 0.1797, 0.9972], ["N", 0.1631, 0.6668, 0.0138], ["N", 0.3414, 0.9996, 0.0139], ["N", 0.1659, 0.1706, 0.0111], ["N", 0.3342, 0.5033, 0.0132], ["N", 0.5026, 0.8296, 0.0154], ["N", 0.4937, 0.3342, 0.0138], ["N", 0.6721, 0.6715, 0.0157], ["N", 0.8352, 0.0122, 0.013], ["N", 0.6679, 0.1707, 0.0125], ["N", 0.8311, 0.5005, 0.0131], ["N", 0.9965, 0.8333, 0.0145], ["N", 0.9982, 0.3398, 0.0147], ["Ga", 0.1663, 0.6659, 0.0552], ["Ga", 0.3358, 0.0002, 0.0551], ["Ga", 0.1682, 0.169, 0.0548], ["Ga", 0.3335, 0.5009, 0.0548], ["Ga", 0.5001, 0.8327, 0.0555], ["Ga", 0.5, 0.3336, 0.0549], ["Ga", 0.6675, 0.6674, 0.056], ["Ga", 0.8319, 0.0021, 0.0551], ["Ga", 0.667, 0.1674, 0.054], ["Ga", 0.8326, 0.4992, 0.0548], ["Ga", 0.9991, 0.832, 0.056], ["Ga", 0.999, 0.3335, 0.0552], ["N", 0.0, 0.5, 0.0685], ["N", 0.1667, 0.8333, 0.0685], ["N", 0.0, 0.0, 0.0685], ["N", 0.1667, 0.3333, 0.0685], ["N", 0.3333, 0.6667, 0.0685], ["N", 0.3333, 0.1667, 0.0685], ["N", 0.5, 0.5, 0.0685], ["N", 0.6667, 0.8333, 0.0685], ["N", 0.5, 0.0, 0.0685], ["N", 0.6667, 0.3333, 0.0685], ["N", 0.8333, 0.6667, 0.0685], ["N", 0.8333, 0.1667, 0.0685], ["Ga", 0.0, 0.5, 0.1099], ["Ga", 0.1667, 0.8333, 0.1099], ["Ga", 0.0, 0.0, 0.1099], ["Ga", 0.1667, 0.3333, 0.1099], ["Ga", 0.3333, 0.6667, 0.1099], ["Ga", 0.3333, 0.1667, 0.1099], ["Ga", 0.5, 0.5, 0.1099], ["Ga", 0.6667, 0.8333, 0.1099], ["Ga", 0.5, 0.0, 0.1099], ["Ga", 0.6667, 0.3333, 0.1099], ["Ga", 0.8333, 0.6667, 0.1099], ["Ga", 0.8333, 0.1667, 0.1099], ["N", 0.1667, 0.6667, 0.1235], ["N", 0.3333, 1.0, 0.1235], ["N", 0.1667, 0.1667, 0.1235], ["N", 0.3333, 0.5, 0.1235], ["N", 0.5, 0.8333, 0.1235], ["N", 0.5, 0.3333, 0.1235], ["N", 0.6667, 0.6667, 0.1235], ["N", 0.8333, 1.0, 0.1235], ["N", 0.6667, 0.1667, 0.1235], ["N", 0.8333, 0.5, 0.1235], ["N", 0.0, 0.8333, 0.1235], ["N", 1.0, 0.3333, 0.1235], ["Ga", 0.1667, 0.6667, 0.1649], ["Ga", 0.3333, 1.0, 0.1649], ["Ga", 0.1667, 0.1667, 0.1649], ["Ga", 0.3333, 0.5, 0.1649], ["Ga", 0.5, 0.8333, 0.1649], ["Ga", 0.5, 0.3333, 0.1649], ["Ga", 0.6667, 0.6667, 0.1649], ["Ga", 0.8333, 1.0, 0.1649], ["Ga", 0.6667, 0.1667, 0.1649], ["Ga", 0.8333, 0.5, 0.1649], ["Ga", 0.0, 0.8333, 0.1649], ["Ga", 1.0, 0.3333, 0.1649], ["N", 0.0, 0.5, 0.1784], ["N", 0.1667, 0.8333, 0.1784], ["N", 0.0, 0.0, 0.1784], ["N", 0.1667, 0.3333, 0.1784], ["N", 0.3333, 0.6667, 0.1784], ["N", 0.3333, 0.1667, 0.1784], ["N", 0.5, 0.5, 0.1784], ["N", 0.6667, 0.8333, 0.1784], ["N", 0.5, 0.0, 0.1784], ["N", 0.6667, 0.3333, 0.1784], ["N", 0.8333, 0.6667, 0.1784], ["N", 0.8333, 0.1667, 0.1784], ["Ga", 0.0, 0.5, 0.2198], ["Ga", 0.1667, 0.8333, 0.2198], ["Ga", 0.0, 0.0, 0.2198], ["Ga", 0.1667, 0.3333, 0.2198], ["Ga", 0.3333, 0.6667, 0.2198], ["Ga", 0.3333, 0.1667, 0.2198], ["Ga", 0.5, 0.5, 0.2198], ["Ga", 0.6667, 0.8333, 0.2198], ["Ga", 0.5, 0.0, 0.2198], ["Ga", 0.6667, 0.3333, 0.2198], ["Ga", 0.8333, 0.6667, 0.2198], ["Ga", 0.8333, 0.1667, 0.2198], ["N", 0.1667, 0.6667, 0.2334], ["N", 0.3333, 1.0, 0.2334], ["N", 0.1667, 0.1667, 0.2334], ["N", 0.3333, 0.5, 0.2334], ["N", 0.5, 0.8333, 0.2334], ["N", 0.5, 0.3333, 0.2334], ["N", 0.6667, 0.6667, 0.2334], ["N", 0.8333, 1.0, 0.2334], ["N", 0.6667, 0.1667, 0.2334], ["N", 0.8333, 0.5, 0.2334], ["N", 0.0, 0.8333, 0.2334], ["N", 1.0, 0.3333, 0.2334], ["H", 0.3333, 1.0, 0.255], ["H", 0.1667, 0.1667, 0.255], ["H", 0.3333, 0.5, 0.255], ["H", 0.5, 0.8333, 0.255], ["H", 0.6667, 0.6667, 0.255], ["H", 0.6667, 0.1667, 0.255], ["H", 0.8333, 0.5, 0.255], ["H", 0.0, 0.8333, 0.255], ["H", 1.0, 0.3333, 0.255], ["Si", 0.1016, 0.9147, 0.7026], ["O", 0.166, 0.56, 0.6769], ["Si", 0.4356, 0.8427, 0.9443], ["O", 0.5138, 0.2393, 0.7804], ["O", 0.4924, 0.7812, 0.7001], ["O", 0.6476, 0.8142, 0.8251], ["O", 0.4144, 0.0273, 0.7438], ["O", 0.6282, 0.4588, 0.8635], ["O", 0.8754, 0.2384, 0.9602], ["O", 0.5105, 0.2979, 0.9039], ["O", 0.9384, 0.2892, 0.8636], ["O", 0.9803, 0.8636, 0.6774], ["Si", 0.3606, 0.8928, 0.8233], ["O", 0.2197, 0.4165, 0.8707], ["O", 0.6361, 0.3085, 0.7318], ["Si", 0.0719, 0.3238, 0.8842], ["Si", 0.9388, 0.5616, 0.7468], ["Lu", 0.4701, 0.3493, 0.9415], ["O", 0.8198, 0.6929, 0.6356], ["Si", 0.2628, 0.9858, 0.9449], ["O", 0.8673, 0.2002, 0.6346], ["O", 0.3021, 0.7237, 0.7559], ["O", 0.4144, 0.7976, 0.8392], ["O", 0.1294, 0.0391, 0.8243], ["O", 0.0662, 0.073, 0.7741], ["Lu", 0.4044, 0.3906, 0.8705], ["O", 0.0452, 0.519, 0.6289], ["Si", 0.7372, 0.6655, 0.7507], ["O", 0.6405, 0.6941, 0.7301], ["O", 0.0462, 0.168, 0.8931], ["O", 0.3863, 0.5169, 0.7135], ["O", 0.4002, 0.5534, 0.8216], ["Si", 0.5085, 0.0899, 0.7722], ["Si", 0.9822, 0.1941, 0.717], ["O", 0.5619, 0.9564, 0.9646], ["O", 0.0449, 0.6571, 0.7704], ["Si", 0.7603, 0.2676, 0.744], ["O", 0.9133, 0.0408, 0.7311], ["O", 0.417, 0.4874, 0.9125], ["O", 0.9999, 0.7256, 0.9165], ["Si", 0.5552, 0.3578, 0.7565], ["O", 0.4077, 0.3213, 0.7396], ["O", 0.0111, 0.0724, 0.6316], ["O", 0.1002, 0.8147, 0.6321], ["Si", 0.7768, 0.1756, 0.8714], ["O", 0.3651, 0.933, 0.9328], ["O", 0.7822, 0.0784, 0.898], ["Si", 0.3077, 0.3983, 0.737], ["O", 0.1722, 0.5335, 0.7971], ["O", 0.6636, 0.6921, 0.9172], ["O", 0.1378, 0.3497, 0.6388], ["Si", 0.8957, 0.0254, 0.8925], ["O", 0.0352, 0.3847, 0.9134], ["Lu", 0.4069, 0.1679, 0.7074], ["O", 0.7452, 0.8301, 0.9667], ["O", 0.9716, 0.5122, 0.9539], ["Si", 0.9594, 0.9549, 0.7525], ["O", 0.558, 0.4915, 0.6315], ["Si", 0.8937, 0.5829, 0.9333], ["Si", 0.5297, 0.6627, 0.7048], ["Si", 0.2092, 0.0291, 0.8525], ["O", 0.147, 0.4055, 0.964], ["O", 0.7853, 0.4756, 0.9109], ["O", 0.8403, 0.6204, 0.7354], ["O", 0.2007, 0.08, 0.6992], ["Si", 0.0416, 0.8808, 0.9041], ["O", 0.848, 0.9441, 0.8624], ["Si", 0.0074, 0.375, 0.9465], ["O", 0.9049, 0.375, 0.6761], ["O", 0.4739, 0.9977, 0.8003], ["O", 0.323, 0.4542, 0.769], ["O", 0.4974, 0.968, 0.6308], ["Si", 0.0682, 0.1204, 0.8066], ["O", 0.3384, 0.1416, 0.9611], ["Si", 0.2626, 0.4566, 0.8003], ["O", 0.8293, 0.8143, 0.7673], ["Si", 0.1745, 0.5194, 0.6442], ["O", 0.669, 0.1318, 0.7632], ["O", 0.084, 0.9017, 0.8713], ["O", 0.6144, 0.6398, 0.6781], ["O", 0.7095, 0.0664, 0.8449], ["O", 0.5478, 0.5569, 0.9641], ["O", 0.6651, 0.1692, 0.6675], ["Si", 0.4507, 0.3221, 0.6455], ["O", 0.18, 0.0041, 0.9193], ["Lu", 0.3537, 0.8371, 0.718], ["O", 0.9177, 0.916, 0.912], ["O", 0.3199, 0.9765, 0.8452], ["Si", 0.9743, 0.7543, 0.6543], ["O", 0.2902, 0.1799, 0.8657], ["O", 0.9906, 0.1818, 0.6826], ["O", 0.8505, 0.4089, 0.7619], ["Si", 0.1929, 0.6759, 0.7812], ["O", 0.7566, 0.3674, 0.6286], ["O", 0.224, 0.788, 0.806], ["Si", 0.0052, 0.1921, 0.6489], ["O", 0.0358, 0.892, 0.7342], ["O", 0.6368, 0.3546, 0.9617], ["Si", 0.7746, 0.9687, 0.8351], ["Si", 0.5069, 0.6524, 0.9051], ["O", 0.902, 0.0591, 0.8132], ["O", 0.4766, 0.771, 0.9185], ["Si", 0.5087, 0.0761, 0.6544], ["Si", 0.6923, 0.6864, 0.9501], ["O", 0.1698, 0.8165, 0.7014], ["O", 0.3245, 0.7142, 0.9636], ["O", 0.8675, 0.2429, 0.7247], ["O", 0.1425, 0.2994, 0.7285], ["O", 0.3236, 0.618, 0.6308], ["Si", 0.7984, 0.2896, 0.6514], ["O", 0.6929, 0.2546, 0.8778], ["O", 0.4564, 0.3332, 0.6784], ["O", 0.5093, 0.6609, 0.8704], ["O", 0.0152, 0.5391, 0.72], ["O", 0.4804, 0.1929, 0.6362], ["Si", 0.6596, 0.3769, 0.8872], ["Si", 0.6551, 0.6555, 0.6456], ["O", 0.3208, 0.2792, 0.624], ["O", 0.4188, 0.0151, 0.6823], ["O", 0.9461, 0.6172, 0.6712], ["O", 0.1679, 0.2919, 0.8099], ["O", 0.6344, 0.7711, 0.6302], ["Si", 0.4919, 0.7072, 0.8382], ["Si", 0.0119, 0.534, 0.6862], ["O", 0.6333, 0.5173, 0.7677], ["O", 0.819, 0.6444, 0.9574], ["O", 0.1475, 0.8735, 0.9661]]}, "structure_after_r2scan": {"lattice_angstrom": [[9.567, 5.524, 0.0], [-9.567, 5.524, 0.0], [0.0, 0.0, 47.255]], "sites_fractional": [["Ga", 0.0043, 0.5015, 0.5918], ["Ga", 0.1582, 0.8297, 0.5951], ["Ga", 0.999, 0.0062, 0.5945], ["Ga", 0.1758, 0.3294, 0.5957], ["Ga", 0.3344, 0.6643, 0.5941], ["Ga", 0.3336, 0.1705, 0.5937], ["Ga", 0.5017, 0.4929, 0.5918], ["Ga", 0.6599, 0.8251, 0.5935], ["Ga", 0.4953, 0.9936, 0.5931], ["Ga", 0.675, 0.3335, 0.5933], ["Ga", 0.8333, 0.6687, 0.5927], ["Ga", 0.8354, 0.1672, 0.5928], ["N", 0.1712, 0.672, 0.5798], ["N", 0.3273, 0.9986, 0.5817], ["N", 0.1641, 0.1639, 0.579], ["N", 0.3357, 0.4956, 0.5803], ["N", 0.4976, 0.8284, 0.5795], ["N", 0.5074, 0.33, 0.5794], ["N", 0.6662, 0.6619, 0.579], ["N", 0.8271, 0.9959, 0.5811], ["N", 0.6666, 0.1624, 0.5804], ["N", 0.8388, 0.5056, 0.5796], ["N", 0.9958, 0.838, 0.5805], ["N", 0.0051, 0.331, 0.5803], ["Ga", 0.1681, 0.6684, 0.5389], ["Ga", 0.3317, 0.9996, 0.5397], ["Ga", 0.1661, 0.1668, 0.5385], ["Ga", 0.3328, 0.4989, 0.539], ["Ga", 0.4995, 0.8322, 0.5387], ["Ga", 0.5011, 0.3327, 0.5385], ["Ga", 0.6669, 0.6662, 0.5383], ["Ga", 0.8325, 0.9992, 0.5393], ["Ga", 0.6666, 0.166, 0.5389], ["Ga", 0.8341, 0.5012, 0.5385], ["Ga", 0.9997, 0.8345, 0.5391], ["Ga", 0.0015, 0.3329, 0.539], ["N", 0.0, 0.5, 0.5252], ["N", 0.1667, 0.8333, 0.5252], ["N", 0.0, 0.0, 0.5252], ["N", 0.1667, 0.3333, 0.5252], ["N", 0.3333, 0.6667, 0.5252], ["N", 0.3333, 0.1667, 0.5252], ["N", 0.5, 0.5, 0.5252], ["N", 0.6667, 0.8333, 0.5252], ["N", 0.5, 0.0, 0.5252], ["N", 0.6667, 0.3333, 0.5252], ["N", 0.8333, 0.6667, 0.5252], ["N", 0.8333, 0.1667, 0.5252], ["Ga", 0.0, 0.5, 0.4838], ["Ga", 0.1667, 0.8333, 0.4838], ["Ga", 0.0, 0.0, 0.4838], ["Ga", 0.1667, 0.3333, 0.4838], ["Ga", 0.3333, 0.6667, 0.4838], ["Ga", 0.3333, 0.1667, 0.4838], ["Ga", 0.5, 0.5, 0.4838], ["Ga", 0.6667, 0.8333, 0.4838], ["Ga", 0.5, 0.0, 0.4838], ["Ga", 0.6667, 0.3333, 0.4838], ["Ga", 0.8333, 0.6667, 0.4838], ["Ga", 0.8333, 0.1667, 0.4838], ["N", 0.1667, 0.6667, 0.4703], ["N", 0.3333, 1.0, 0.4703], ["N", 0.1667, 0.1667, 0.4703], ["N", 0.3333, 0.5, 0.4703], ["N", 0.5, 0.8333, 0.4703], ["N", 0.5, 0.3333, 0.4703], ["N", 0.6667, 0.6667, 0.4703], ["N", 0.8333, 1.0, 0.4703], ["N", 0.6667, 0.1667, 0.4703], ["N", 0.8333, 0.5, 0.4703], ["N", 0.0, 0.8333, 0.4703], ["N", 1.0, 0.3333, 0.4703], ["Ga", 0.1667, 0.6667, 0.4289], ["Ga", 0.3333, 1.0, 0.4289], ["Ga", 0.1667, 0.1667, 0.4289], ["Ga", 0.3333, 0.5, 0.4289], ["Ga", 0.5, 0.8333, 0.4289], ["Ga", 0.5, 0.3333, 0.4289], ["Ga", 0.6667, 0.6667, 0.4289], ["Ga", 0.8333, 1.0, 0.4289], ["Ga", 0.6667, 0.1667, 0.4289], ["Ga", 0.8333, 0.5, 0.4289], ["Ga", 0.0, 0.8333, 0.4289], ["Ga", 1.0, 0.3333, 0.4289], ["N", 0.0, 0.5, 0.4153], ["N", 0.1667, 0.8333, 0.4153], ["N", 0.0, 0.0, 0.4153], ["N", 0.1667, 0.3333, 0.4153], ["N", 0.3333, 0.6667, 0.4153], ["N", 0.3333, 0.1667, 0.4153], ["N", 0.5, 0.5, 0.4153], ["N", 0.6667, 0.8333, 0.4153], ["N", 0.5, 0.0, 0.4153], ["N", 0.6667, 0.3333, 0.4153], ["N", 0.8333, 0.6667, 0.4153], ["N", 0.8333, 0.1667, 0.4153], ["Ga", 0.0, 0.5, 0.3739], ["Ga", 0.1667, 0.8333, 0.3739], ["Ga", 0.0, 0.0, 0.3739], ["Ga", 0.1667, 0.3333, 0.3739], ["Ga", 0.3333, 0.6667, 0.3739], ["Ga", 0.3333, 0.1667, 0.3739], ["Ga", 0.5, 0.5, 0.3739], ["Ga", 0.6667, 0.8333, 0.3739], ["Ga", 0.5, 0.0, 0.3739], ["Ga", 0.6667, 0.3333, 0.3739], ["Ga", 0.8333, 0.6667, 0.3739], ["Ga", 0.8333, 0.1667, 0.3739], ["N", 0.1667, 0.6667, 0.3604], ["N", 0.3333, 1.0, 0.3604], ["N", 0.1667, 0.1667, 0.3604], ["N", 0.3333, 0.5, 0.3604], ["N", 0.5, 0.8333, 0.3604], ["N", 0.5, 0.3333, 0.3604], ["N", 0.6667, 0.6667, 0.3604], ["N", 0.8333, 1.0, 0.3604], ["N", 0.6667, 0.1667, 0.3604], ["N", 0.8333, 0.5, 0.3604], ["N", 0.0, 0.8333, 0.3604], ["N", 1.0, 0.3333, 0.3604], ["H", 0.3333, 1.0, 0.3388], ["H", 0.1667, 0.1667, 0.3388], ["H", 0.3333, 0.5, 0.3388], ["H", 0.5, 0.8333, 0.3388], ["H", 0.6667, 0.6667, 0.3388], ["H", 0.6667, 0.1667, 0.3388], ["H", 0.8333, 0.5, 0.3388], ["H", 0.0, 0.8333, 0.3388], ["H", 1.0, 0.3333, 0.3388], ["Ga", 0.9974, 0.5031, 0.0001], ["Ga", 0.169, 0.8343, 0.0017], ["Ga", 0.9957, 0.9993, 0.0049], ["Ga", 0.1628, 0.3439, 0.9993], ["Ga", 0.3333, 0.6701, 0.9997], ["Ga", 0.3341, 0.1604, 0.0003], ["Ga", 0.5054, 0.5079, 0.0024], ["Ga", 0.669, 0.8375, 1.0], ["Ga", 0.5104, 0.9953, 0.9992], ["Ga", 0.6598, 0.332, 0.9975], ["Ga", 0.8319, 0.6657, 0.0006], ["Ga", 0.8356, 0.1776, 0.9972], ["N", 0.1628, 0.6652, 0.0138], ["N", 0.3411, 0.9987, 0.0138], ["N", 0.1658, 0.1701, 0.0112], ["N", 0.3341, 0.5032, 0.0131], ["N", 0.5026, 0.8288, 0.0153], ["N", 0.4929, 0.3328, 0.0139], ["N", 0.6721, 0.6706, 0.0155], ["N", 0.8341, 0.0097, 0.0129], ["N", 0.6678, 0.1695, 0.0124], ["N", 0.8308, 0.4996, 0.0128], ["N", 0.9971, 0.8331, 0.0141], ["N", 0.9976, 0.3389, 0.0146], ["Ga", 0.166, 0.6654, 0.055], ["Ga", 0.3359, 0.0001, 0.0549], ["Ga", 0.1681, 0.1689, 0.0546], ["Ga", 0.3336, 0.501, 0.0546], ["Ga", 0.5002, 0.8326, 0.0554], ["Ga", 0.4997, 0.3335, 0.0548], ["Ga", 0.6676, 0.6676, 0.0557], ["Ga", 0.8316, 0.0017, 0.0549], ["Ga", 0.6669, 0.1673, 0.0538], ["Ga", 0.8327, 0.4992, 0.0545], ["Ga", 0.999, 0.8319, 0.0557], ["Ga", 0.9988, 0.3337, 0.0551], ["N", 0.0, 0.5, 0.0685], ["N", 0.1667, 0.8333, 0.0685], ["N", 0.0, 0.0, 0.0685], ["N", 0.1667, 0.3333, 0.0685], ["N", 0.3333, 0.6667, 0.0685], ["N", 0.3333, 0.1667, 0.0685], ["N", 0.5, 0.5, 0.0685], ["N", 0.6667, 0.8333, 0.0685], ["N", 0.5, 0.0, 0.0685], ["N", 0.6667, 0.3333, 0.0685], ["N", 0.8333, 0.6667, 0.0685], ["N", 0.8333, 0.1667, 0.0685], ["Ga", 0.0, 0.5, 0.1099], ["Ga", 0.1667, 0.8333, 0.1099], ["Ga", 0.0, 0.0, 0.1099], ["Ga", 0.1667, 0.3333, 0.1099], ["Ga", 0.3333, 0.6667, 0.1099], ["Ga", 0.3333, 0.1667, 0.1099], ["Ga", 0.5, 0.5, 0.1099], ["Ga", 0.6667, 0.8333, 0.1099], ["Ga", 0.5, 0.0, 0.1099], ["Ga", 0.6667, 0.3333, 0.1099], ["Ga", 0.8333, 0.6667, 0.1099], ["Ga", 0.8333, 0.1667, 0.1099], ["N", 0.1667, 0.6667, 0.1235], ["N", 0.3333, 1.0, 0.1235], ["N", 0.1667, 0.1667, 0.1235], ["N", 0.3333, 0.5, 0.1235], ["N", 0.5, 0.8333, 0.1235], ["N", 0.5, 0.3333, 0.1235], ["N", 0.6667, 0.6667, 0.1235], ["N", 0.8333, 1.0, 0.1235], ["N", 0.6667, 0.1667, 0.1235], ["N", 0.8333, 0.5, 0.1235], ["N", 0.0, 0.8333, 0.1235], ["N", 1.0, 0.3333, 0.1235], ["Ga", 0.1667, 0.6667, 0.1649], ["Ga", 0.3333, 1.0, 0.1649], ["Ga", 0.1667, 0.1667, 0.1649], ["Ga", 0.3333, 0.5, 0.1649], ["Ga", 0.5, 0.8333, 0.1649], ["Ga", 0.5, 0.3333, 0.1649], ["Ga", 0.6667, 0.6667, 0.1649], ["Ga", 0.8333, 1.0, 0.1649], ["Ga", 0.6667, 0.1667, 0.1649], ["Ga", 0.8333, 0.5, 0.1649], ["Ga", 0.0, 0.8333, 0.1649], ["Ga", 1.0, 0.3333, 0.1649], ["N", 0.0, 0.5, 0.1784], ["N", 0.1667, 0.8333, 0.1784], ["N", 0.0, 0.0, 0.1784], ["N", 0.1667, 0.3333, 0.1784], ["N", 0.3333, 0.6667, 0.1784], ["N", 0.3333, 0.1667, 0.1784], ["N", 0.5, 0.5, 0.1784], ["N", 0.6667, 0.8333, 0.1784], ["N", 0.5, 0.0, 0.1784], ["N", 0.6667, 0.3333, 0.1784], ["N", 0.8333, 0.6667, 0.1784], ["N", 0.8333, 0.1667, 0.1784], ["Ga", 0.0, 0.5, 0.2198], ["Ga", 0.1667, 0.8333, 0.2198], ["Ga", 0.0, 0.0, 0.2198], ["Ga", 0.1667, 0.3333, 0.2198], ["Ga", 0.3333, 0.6667, 0.2198], ["Ga", 0.3333, 0.1667, 0.2198], ["Ga", 0.5, 0.5, 0.2198], ["Ga", 0.6667, 0.8333, 0.2198], ["Ga", 0.5, 0.0, 0.2198], ["Ga", 0.6667, 0.3333, 0.2198], ["Ga", 0.8333, 0.6667, 0.2198], ["Ga", 0.8333, 0.1667, 0.2198], ["N", 0.1667, 0.6667, 0.2334], ["N", 0.3333, 1.0, 0.2334], ["N", 0.1667, 0.1667, 0.2334], ["N", 0.3333, 0.5, 0.2334], ["N", 0.5, 0.8333, 0.2334], ["N", 0.5, 0.3333, 0.2334], ["N", 0.6667, 0.6667, 0.2334], ["N", 0.8333, 1.0, 0.2334], ["N", 0.6667, 0.1667, 0.2334], ["N", 0.8333, 0.5, 0.2334], ["N", 0.0, 0.8333, 0.2334], ["N", 1.0, 0.3333, 0.2334], ["H", 0.3333, 1.0, 0.255], ["H", 0.1667, 0.1667, 0.255], ["H", 0.3333, 0.5, 0.255], ["H", 0.5, 0.8333, 0.255], ["H", 0.6667, 0.6667, 0.255], ["H", 0.6667, 0.1667, 0.255], ["H", 0.8333, 0.5, 0.255], ["H", 0.0, 0.8333, 0.255], ["H", 1.0, 0.3333, 0.255], ["Si", 0.0911, 0.9041, 0.7035], ["O", 0.153, 0.5484, 0.6775], ["Si", 0.4363, 0.8413, 0.9439], ["O", 0.4989, 0.2232, 0.7819], ["O", 0.48, 0.7651, 0.7011], ["O", 0.6363, 0.8045, 0.825], ["O", 0.4079, 0.0183, 0.744], ["O", 0.6211, 0.4461, 0.8631], ["O", 0.8754, 0.2318, 0.9602], ["O", 0.5041, 0.2896, 0.9041], ["O", 0.9291, 0.2747, 0.8641], ["O", 0.9772, 0.86, 0.6769], ["Si", 0.3478, 0.8798, 0.8237], ["O", 0.2106, 0.4022, 0.8702], ["O", 0.6262, 0.2991, 0.7338], ["Si", 0.0639, 0.3118, 0.8843], ["Si", 0.9253, 0.5501, 0.7477], ["Lu", 0.4618, 0.3424, 0.9412], ["O", 0.815, 0.6891, 0.6356], ["Si", 0.2592, 0.9781, 0.9443], ["O", 0.8618, 0.1953, 0.6345], ["O", 0.2889, 0.7147, 0.7567], ["O", 0.4028, 0.788, 0.8405], ["O", 0.1173, 0.0311, 0.8244], ["O", 0.0538, 0.0569, 0.7737], ["Lu", 0.3976, 0.3795, 0.8703], ["O", 0.0368, 0.5105, 0.6291], ["Si", 0.7202, 0.6485, 0.7523], ["O", 0.6185, 0.6673, 0.7313], ["O", 0.0374, 0.1573, 0.8945], ["O", 0.3698, 0.4964, 0.7119], ["O", 0.3867, 0.5477, 0.8208], ["Si", 0.4981, 0.0769, 0.7729], ["Si", 0.9691, 0.1823, 0.7177], ["O", 0.5618, 0.9544, 0.9645], ["O", 0.0327, 0.6514, 0.7705], ["Si", 0.7513, 0.2577, 0.7456], ["O", 0.8983, 0.0272, 0.731], ["O", 0.4104, 0.4804, 0.9125], ["O", 0.9959, 0.7159, 0.916], ["Si", 0.5419, 0.3444, 0.7585], ["O", 0.3963, 0.3102, 0.7409], ["O", 0.0067, 0.0691, 0.6315], ["O", 0.0937, 0.8056, 0.6318], ["Si", 0.7671, 0.1622, 0.8718], ["O", 0.3679, 0.9333, 0.932], ["O", 0.772, 0.0634, 0.8981], ["Si", 0.2952, 0.3858, 0.7373], ["O", 0.1538, 0.5188, 0.7963], ["O", 0.6585, 0.6812, 0.9165], ["O", 0.1314, 0.344, 0.6393], ["Si", 0.8879, 0.0139, 0.8923], ["O", 0.0325, 0.3793, 0.9131], ["Lu", 0.4003, 0.1592, 0.7085], ["O", 0.742, 0.8242, 0.966], ["O", 0.9668, 0.5047, 0.9538], ["Si", 0.9421, 0.9394, 0.7525], ["O", 0.5546, 0.4859, 0.6318], ["Si", 0.8889, 0.5747, 0.9329], ["Si", 0.5152, 0.6449, 0.7053], ["Si", 0.1989, 0.02, 0.8521], ["O", 0.1455, 0.4029, 0.9639], ["O", 0.7787, 0.4673, 0.9108], ["O", 0.8207, 0.6018, 0.7366], ["O", 0.1923, 0.0697, 0.702], ["Si", 0.0346, 0.8701, 0.9036], ["O", 0.8435, 0.9377, 0.8617], ["Si", 0.0052, 0.3695, 0.9462], ["O", 0.8903, 0.3659, 0.6766], ["O", 0.4603, 0.9775, 0.7999], ["O", 0.3137, 0.4506, 0.7685], ["O", 0.4795, 0.9552, 0.6304], ["Si", 0.0557, 0.1094, 0.8059], ["O", 0.3289, 0.1336, 0.9609], ["Si", 0.2492, 0.4475, 0.7997], ["O", 0.811, 0.8009, 0.7677], ["Si", 0.1659, 0.5127, 0.6448], ["O", 0.6599, 0.1219, 0.7647], ["O", 0.0764, 0.8903, 0.8708], ["O", 0.6057, 0.6315, 0.6784], ["O", 0.6989, 0.0552, 0.845], ["O", 0.5459, 0.5524, 0.9639], ["O", 0.6545, 0.153, 0.6664], ["Si", 0.446, 0.3158, 0.6458], ["O", 0.1721, 0.9925, 0.9191], ["Lu", 0.3437, 0.8264, 0.7185], ["O", 0.9096, 0.903, 0.9115], ["O", 0.3122, 0.9715, 0.8445], ["Si", 0.9696, 0.7483, 0.6544], ["O", 0.2788, 0.1691, 0.8661], ["O", 0.9803, 0.1742, 0.6829], ["O", 0.8444, 0.3982, 0.7634], ["Si", 0.1778, 0.6648, 0.7817], ["O", 0.7455, 0.358, 0.6291], ["O", 0.2088, 0.772, 0.8074], ["Si", 0.9987, 0.1862, 0.6494], ["O", 0.0117, 0.8711, 0.7337], ["O", 0.6285, 0.3458, 0.9616], ["Si", 0.7647, 0.9588, 0.8347], ["Si", 0.5018, 0.6447, 0.9048], ["O", 0.8891, 0.0489, 0.8122], ["O", 0.4771, 0.7661, 0.9188], ["Si", 0.496, 0.0643, 0.6543], ["Si", 0.6892, 0.6803, 0.9495], ["O", 0.1583, 0.8051, 0.7019], ["O", 0.3249, 0.7145, 0.9635], ["O", 0.8547, 0.2316, 0.7253], ["O", 0.1292, 0.286, 0.7294], ["O", 0.315, 0.6125, 0.6313], ["Si", 0.7878, 0.2793, 0.6517], ["O", 0.6855, 0.2427, 0.8789], ["O", 0.4524, 0.323, 0.6786], ["O", 0.5006, 0.6515, 0.8702], ["O", 0.9994, 0.5277, 0.7204], ["O", 0.47, 0.1829, 0.636], ["Si", 0.653, 0.3664, 0.8872], ["Si", 0.6498, 0.6499, 0.6462], ["O", 0.3178, 0.2773, 0.624], ["O", 0.4074, 0.0056, 0.6824], ["O", 0.9374, 0.6094, 0.671], ["O", 0.1557, 0.2814, 0.8085], ["O", 0.6277, 0.7632, 0.63], ["Si", 0.4806, 0.6983, 0.8382], ["Si", 0.9996, 0.5246, 0.6868], ["O", 0.6203, 0.5025, 0.7705], ["O", 0.8159, 0.6385, 0.9569], ["O", 0.1486, 0.8609, 0.9653]]}, "definitions": "The barrier for holes is the channel's valence edge less the insulator's, and that for electrons is the insulator's conduction edge less the channel's. By our own rule, the glass's valence edge passes over one filled level for every 20 anions, which in oxides usually puts it 0.2 to 0.7 eV under the highest, and with nitrogen can put it further. Its conduction edge passes over up to as many empty levels that are spread over fewer than ten atoms.", "run_times": ["r²SCAN and HSE06 on the channel's crystal (4 atoms): 11 s on 16 vCPUs (Intel Xeon).", "melt, quench and vibrations of the glass with PET-MAD, 6 runs (115 atoms): 2,272 to 2,447 s each on 4 vCPUs (AMD EPYC).", "r²SCAN relaxation of the glass in the DFT code, 6 runs (115 atoms): 280 to 426 s each on 16 vCPUs (AMD EPYC, Intel Xeon).", "levels of the glass in the DFT code, once with HSE06 and twice with dielectric-dependent PBE0, 6 runs (115 atoms): 407 to 612 s each on 16 vCPUs (AMD EPYC, Intel Xeon).", "melt and quench of the insulator on the channel with PET-MAD, 10 runs (295 atoms): 1,513 to 5,399 s each on 16 vCPUs (AMD EPYC).", "r²SCAN relaxation of the stack in the DFT code, 10 runs (385 atoms): 357 to 681 s each on 16 vCPUs (AMD EPYC, Intel Xeon)."]}